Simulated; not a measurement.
{"material": "amorphous SiO₂/largely crystalline HfO₂ with an oxide layer of 75% Li and 25% Ta", "family": "dipole layers between amorphous silica and largely crystalline hafnia", "design": {"dopant": "Ta", "codopant": "Li", "share": 75}, "added_cations_1e14_per_cm2": {"Li": 5.44, "Ta": 1.81}, "method": "Learned potentials made this structure. NEP89 quenched the two films, and PET-MAD relaxed them, and then, with every mass set to 25 u, melted the middle of the stack at 5000 K, held it at 3200 K for 4.5 ps, cooled it to 1400 K in 9 ps and then to 100 K, and relaxed it. r²SCAN at 500 eV (PAW, Γ point, dipole correction) then relaxed it for up to 12 steps, towards 0.12 eV/Å. Atoms tagged 0 stayed where the potentials put them, and those tagged 2 moved as one body. The undoped stacks' and crystalline oxides' values were calculated beforehand in the DFT code, with the same PAW files. A threshold shift is the vacuum step of a blank, which is the same stack with a layer of HfO₂, less this stack's.", "check_against_measurements": "This method missed its check: for six elements, differences between mean shifts were 0.32 V off, where 0.25 was allowed and predicting no change gives 0.44. That supports a large change's direction, and not its size. The other quantities are unchecked. No measured shift was compared for Li.", "limits": "There is no silicon channel, gate metal or fixed charge, and the layer was put at the interface by hand. The potentials have no explicit long-range electrostatics. PET-MAD's energies favour large dipoles more than r²SCAN's do, so it probably exaggerates differences between layers. The slab's free faces can set its gap. The melt's height is fixed by an assumed volume for each oxide, which the added thickness mostly repeats.", "note": "This is one small glass. Its step scatters from glass to glass by 0.6 to 1.2 V, depending on the layer, so only the mean of many is a prediction. A state's shares are as the DFT code divides it among the atoms, and another division would give other shares.", "zero_of_the_shifts": "The blank only adds HfO₂ to HfO₂, which should shift nothing, yet its vacuum step lies 0.26 ± 0.05 V from that of the stack with no layer, for an unknown cause. So the zero of these shifts is unsure by about that much, and those from the blank were mostly more negative than the measured ones.", "threshold_shift_of_all_cells_V": {"mean": -0.899, "standard_error": 0.077, "cells": 127, "mean_from_the_stack_with_no_layer": -0.644}, "r2SCAN": {"vacuum_step_hafnia_less_silica_eV": -0.667, "slab_gap_eV": 3.593, "highest_filled_state_shares": {"O": 0.94, "Si": 0.05, "Hf": 0.0, "Ta": 0.0, "Li": 0.02}, "lowest_empty_state_shares": {"O": 0.34, "Si": 0.02, "Hf": 0.04, "Ta": 0.58, "Li": 0.02}, "threshold_shift_V": -1.124, "largest_force_left_eV_per_angstrom": 0.078, "dopants": {"Li": {"effective_coordination_number": 3.32, "oxygen_bond_angstrom": 1.972, "share_of_its_oxygens_on_Si": 0.6, "share_of_its_oxygens_on_Hf": 0.65}, "Ta": {"effective_coordination_number": 4.54, "oxygen_bond_angstrom": 1.919, "share_of_its_oxygens_on_Si": 0.5, "share_of_its_oxygens_on_Hf": 0.7}}, "Si_O_Si_bridges": 40, "oxygens_on_one_Si": 16, "O_O_bonds": 0}, "structure_from_the_learned_potentials": {"cell_angstrom": [10.5, 10.5, 28.0], "elements": "O O Si O Si O Si O O O O Si O Si O O Si O O O O O O Si O O O O Si O O O Si Si Si O O Si O O Si O Si O O Si Si O O Si O Si Si O Si Si O O O O O O O O O O O Si O O Si Si Hf O O Hf O Hf Hf O O O O O O Hf O Hf O O O O O Hf Hf O Hf Hf O O Hf Hf O O Hf Hf Hf O O Hf O Hf O O O O O O Hf Hf O O O Hf O Hf O O O O O O O O O O O O Hf O O O Hf Hf O O Ta Li Li O Li O Li Li O Li Ta O O O", "tags": "1110001100010010101011111100111101111010010011000101000010111001101101012222221122122222112122221221112112112121112222121212112111211111211211211111111111111111", "positions_angstrom": [[6.858, 2.808, 10.527], [3.061, 1.351, 17.134], [9.876, 2.719, 12.383], [10.055, 2.446, 8.93], [4.059, 4.326, 5.98], [10.076, 6.903, 7.772], [2.962, 6.212, 11.627], [8.689, 3.829, 12.298], [9.13, 8.247, 5.894], [6.52, 6.773, 7.735], [8.006, 0.011, 5.826], [4.45, 8.806, 10.637], [5.602, 4.932, 5.914], [1.937, 6.441, 5.672], [3.73, 7.647, 11.517], [5.473, 0.71, 6.563], [3.058, 0.977, 15.525], [7.048, 4.171, 7.967], [4.83, 4.118, 9.528], [9.766, 10.467, 7.678], [9.136, 10.41, 9.895], [5.584, 7.991, 9.823], [3.489, 9.655, 9.645], [3.137, 0.779, 9.449], [4.021, 1.677, 10.366], [9.814, 8.838, 11.563], [3.003, 5.303, 5.134], [2.064, 6.485, 7.298], [9.222, 10.198, 12.28], [3.624, 5.167, 12.804], [1.497, 0.458, 15.463], [2.896, 5.658, 10.088], [3.913, 1.186, 6.407], [9.602, 8.78, 9.946], [6.423, 4.051, 9.47], [5.192, 9.87, 11.615], [10.32, 2.576, 13.925], [9.46, 9.825, 6.188], [1.999, 3.493, 9.198], [7.665, 1.368, 8.02], [1.809, 9.397, 5.93], [8.274, 7.935, 9.513], [6.841, 5.403, 6.912], [6.835, 9.361, 7.939], [7.669, 9.83, 12.502], [0.936, 2.489, 9.854], [6.793, 7.977, 8.794], [0.389, 10.054, 5.405], [3.007, 0.001, 5.697], [6.132, 10.184, 12.895], [3.948, 2.685, 5.688], [3.31, 4.417, 9.064], [1.074, 7.456, 8.133], [0.328, 6.162, 5.367], [9.141, 1.09, 8.695], [9.542, 6.713, 6.245], [3.026, 8.041, 14.483], [3.537, 4.511, 7.461], [1.531, 0.987, 9.85], [6.099, 4.054, 12.869], [0.559, 8.041, 9.602], [3.166, 1.264, 7.852], [1.465, 8.93, 7.493], [9.287, 1.282, 11.931], [1.609, 6.485, 12.491], [2.218, 7.992, 5.168], [10.016, 10.044, 13.681], [7.206, 3.97, 11.702], [8.254, 5.712, 6.132], [0.555, 3.073, 11.332], [6.946, 0.243, 7.069], [9.564, 6.364, 15.333], [9.838, 8.824, 22.428], [2.835, 2.326, 20.859], [8.084, 4.73, 22.855], [8.087, 0.916, 21.34], [9.833, 2.328, 20.857], [4.586, 0.916, 21.343], [4.657, 5.236, 16.972], [1.096, 9.054, 19.137], [2.835, 7.574, 20.843], [1.087, 9.968, 22.86], [10.02, 9.46, 17.233], [8.09, 9.972, 22.861], [9.837, 5.047, 21.04], [6.337, 8.825, 22.432], [6.335, 10.301, 21.051], [1.088, 6.162, 21.323], [8.175, 1.107, 19.185], [7.802, 3.43, 18.335], [4.583, 9.972, 22.866], [1.002, 1.374, 19.158], [9.842, 7.574, 20.84], [2.837, 3.58, 22.441], [6.336, 3.583, 22.436], [8.084, 2.286, 22.812], [10.065, 0.979, 15.029], [9.835, 3.58, 22.439], [9.838, 10.301, 21.044], [5.674, 3.698, 15.451], [4.557, 10.28, 17.699], [8.467, 5.168, 17.602], [4.588, 2.284, 22.816], [4.712, 3.618, 18.162], [6.264, 7.572, 18.708], [1.087, 0.915, 21.339], [9.781, 2.544, 18.789], [1.078, 6.56, 19.124], [1.086, 7.526, 22.799], [9.974, 7.859, 18.717], [1.087, 4.724, 22.856], [2.386, 6.17, 14.428], [4.522, 6.3, 19.084], [4.652, 8.842, 19.105], [6.337, 5.048, 21.035], [8.089, 7.532, 22.794], [6.332, 2.327, 20.856], [2.838, 5.044, 21.042], [2.814, 7.635, 18.707], [8.087, 6.165, 21.321], [9.585, 6.869, 16.933], [4.588, 4.729, 22.857], [8.22, 6.422, 19.217], [2.836, 8.823, 22.431], [9.898, 1.439, 17.074], [8.211, 10.5, 17.463], [1.082, 2.281, 22.813], [3.442, 2.099, 14.394], [8.559, 5.075, 15.559], [6.487, 5.974, 17.375], [6.338, 7.577, 20.842], [2.799, 9.251, 17.387], [4.237, 10.354, 15.493], [9.006, 7.347, 14.233], [5.934, 1.197, 13.335], [8.17, 0.291, 15.441], [4.59, 7.531, 22.794], [7.893, 8.846, 18.53], [6.132, 2.396, 18.749], [2.836, 10.299, 21.047], [7.051, 5.151, 10.554], [3.351, 4.576, 15.288], [4.587, 6.163, 21.322], [1.206, 10.486, 17.72], [5.278, 6.446, 15.059], [4.619, 1.085, 19.263], [4.518, 3.649, 14.05], [6.908, 5.333, 14.673], [5.478, 1.57, 11.282], [3.246, 6.68, 16.859], [8.199, 8.984, 14.397], [5.705, 8.646, 16.862], [6.479, 1.298, 15.198], [3.103, 2.412, 18.907], [6.296, 0.956, 17.274], [10.36, 7.441, 12.811], [4.745, 8.211, 15.219], [10.204, 4.266, 18.089], [0.587, 5.922, 15.02], [5.929, 8.964, 13.979]]}, "structure_after_r2SCAN": {"cell_angstrom": [10.5, 10.5, 28.0], "elements": "O O Si O Si O Si O O O O Si O Si O O Si O O O O O O Si O O O O Si O O O Si Si Si O O Si O O Si O Si O O Si Si O O Si O Si Si O Si Si O O O O O O O O O O O Si O O Si Si Hf O O Hf O Hf Hf O O O O O O Hf O Hf O O O O O Hf Hf O Hf Hf O O Hf Hf O O Hf Hf Hf O O Hf O Hf O O O O O O Hf Hf O O O Hf O Hf O O O O O O O O O O O O Hf O O O Hf Hf O O Ta Li Li O Li O Li Li O Li Ta O O O", "tags": "1110001100010010101011111100111101111010010011000101000010111001101101012222221122122222112122221221112112112121112222121212112111211111211211211111111111111111", "positions_angstrom": [[6.853, 2.982, 10.559], [3.205, 1.712, 17.067], [9.837, 2.924, 12.287], [10.055, 2.446, 8.93], [4.059, 4.326, 5.98], [10.076, 6.903, 7.772], [2.944, 6.332, 11.62], [8.737, 4.12, 12.193], [9.13, 8.247, 5.894], [6.52, 6.773, 7.735], [8.006, 0.011, 5.826], [4.469, 8.884, 10.611], [5.602, 4.932, 5.914], [1.937, 6.441, 5.672], [3.702, 7.751, 11.458], [5.473, 0.71, 6.563], [3.213, 1.306, 15.471], [7.048, 4.171, 7.967], [4.812, 4.247, 9.538], [9.766, 10.467, 7.678], [9.206, 10.43, 9.951], [5.58, 8.023, 9.808], [3.513, 9.731, 9.621], [3.162, 0.847, 9.456], [4.072, 1.772, 10.312], [9.864, 8.91, 11.556], [3.003, 5.303, 5.134], [2.064, 6.485, 7.298], [9.254, 10.432, 11.995], [3.683, 5.383, 12.816], [1.658, 0.788, 15.366], [2.832, 5.7, 10.109], [3.913, 1.186, 6.407], [9.635, 8.732, 9.972], [6.401, 4.164, 9.469], [5.213, 9.919, 11.594], [10.26, 2.782, 13.834], [9.46, 9.825, 6.188], [1.98, 3.545, 9.138], [7.665, 1.368, 8.02], [1.809, 9.397, 5.93], [8.284, 7.957, 9.508], [6.841, 5.403, 6.912], [6.835, 9.361, 7.939], [7.739, 9.954, 12.313], [0.94, 2.552, 9.844], [6.793, 7.977, 8.794], [0.389, 10.054, 5.405], [3.007, 0.001, 5.697], [6.231, 10.31, 12.784], [3.948, 2.685, 5.688], [3.288, 4.476, 9.065], [1.074, 7.456, 8.133], [0.328, 6.162, 5.367], [9.141, 1.09, 8.695], [9.542, 6.713, 6.245], [3.142, 8.402, 14.426], [3.537, 4.511, 7.461], [1.564, 1.062, 9.896], [6.161, 4.282, 12.872], [0.584, 8.011, 9.611], [3.166, 1.264, 7.852], [1.465, 8.93, 7.493], [9.164, 1.564, 11.73], [1.638, 6.655, 12.527], [2.218, 7.992, 5.168], [10.101, 10.447, 13.402], [7.225, 4.199, 11.671], [8.254, 5.712, 6.132], [0.582, 3.213, 11.288], [6.946, 0.243, 7.069], [9.755, 6.745, 15.371], [9.996, 9.218, 22.394], [2.993, 2.72, 20.825], [8.242, 5.124, 22.82], [8.245, 1.31, 21.305], [9.991, 2.723, 20.822], [4.744, 1.31, 21.308], [4.816, 5.599, 17.009], [1.267, 9.457, 19.1], [2.993, 7.968, 20.809], [1.245, 10.362, 22.826], [10.191, 9.822, 17.192], [8.248, 10.367, 22.826], [9.995, 5.441, 21.006], [6.495, 9.219, 22.398], [6.493, 10.695, 21.016], [1.246, 6.556, 21.288], [8.314, 1.48, 19.146], [7.947, 3.795, 18.28], [4.741, 10.366, 22.831], [1.156, 1.755, 19.105], [10.0, 7.969, 20.806], [2.995, 3.974, 22.407], [6.494, 3.977, 22.402], [8.242, 2.681, 22.778], [10.187, 1.171, 14.919], [9.993, 3.975, 22.404], [9.996, 10.695, 21.01], [5.816, 4.158, 15.512], [4.722, 10.65, 17.674], [8.622, 5.533, 17.601], [4.746, 2.679, 22.782], [4.878, 3.983, 18.184], [6.436, 7.951, 18.67], [1.245, 1.309, 21.304], [9.928, 2.891, 18.73], [1.25, 6.958, 19.082], [1.244, 7.92, 22.764], [10.139, 8.258, 18.697], [1.245, 5.118, 22.822], [2.53, 6.52, 14.447], [4.677, 6.678, 19.045], [4.814, 9.223, 19.084], [6.495, 5.442, 21.0], [8.247, 7.926, 22.76], [6.49, 2.721, 20.822], [2.996, 5.439, 21.008], [2.976, 8.042, 18.678], [8.245, 6.559, 21.286], [9.737, 7.25, 16.956], [4.746, 5.123, 22.822], [8.357, 6.8, 19.19], [2.994, 9.217, 22.396], [10.017, 1.784, 16.996], [8.367, 10.853, 17.412], [1.24, 2.676, 22.779], [3.632, 2.453, 14.374], [8.732, 5.472, 15.559], [6.641, 6.359, 17.322], [6.496, 7.972, 20.808], [2.963, 9.64, 17.351], [4.413, 10.703, 15.45], [9.279, 7.749, 14.26], [6.062, 1.325, 13.2], [8.318, 0.477, 15.378], [4.748, 7.925, 22.76], [8.06, 9.229, 18.52], [6.305, 2.742, 18.714], [2.994, 10.693, 21.013], [7.017, 5.331, 10.482], [3.434, 4.928, 15.374], [4.745, 6.558, 21.287], [1.36, 10.872, 17.67], [5.343, 6.746, 14.967], [4.771, 1.459, 19.222], [4.621, 4.059, 14.131], [7.034, 5.63, 14.788], [5.446, 1.83, 11.384], [3.486, 7.15, 16.796], [8.326, 9.286, 14.258], [5.856, 8.998, 16.843], [6.491, 1.251, 15.088], [3.271, 2.805, 18.871], [6.457, 1.304, 17.22], [10.546, 7.747, 12.848], [4.836, 8.511, 15.24], [10.352, 4.635, 18.093], [0.781, 6.273, 15.136], [6.072, 9.207, 13.989]]}, "run_times": ["melt and quench of 2 cells with the learned potential PET-MAD, 64 runs (160 atoms): 2,686 to 5,239 s each on 4 vCPUs (AMD EPYC, Intel Xeon).", "r²SCAN relaxation, 127 runs (160 atoms): 99 to 911 s each on 16 vCPUs (AMD EPYC, Intel Xeon).", "HSE06 single point, 3 runs (160 atoms): 622 to 738 s each on 16 vCPUs (Intel Xeon)."]}